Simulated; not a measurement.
{"film": "amorphous In–Ga oxide (In:Ga = 3:1)", "defect": "one added H", "method": "Plane-wave PAW DFT in VASP 6.6.1, with the potentials In_d, Ga_d_GW, Zn, O and H, at 450 eV, in a periodic amorphous cell of about 72 metal atoms, made self-consistent at the one k-point (¼, ¼, ¼). Each run begins with a rough one in PBEsol, which in a charged cell gives a BRMIX warning, as it starts from neutral atoms. Every run is a single point at a structure that r²SCAN relaxed in our DFT code, in a cell that a learned potential had quenched. A defect's structure is a minimum from a search about one site. It needn't be the lowest there, nor its charge the stable one. The cell has one defect for about 100 O, and a uniform background cancels any charge. Its O are matched to the perfect film's by the least movement, which also names any vacant site, and a distance from the defect is from the nearest of that site and its H. r²SCAN and LAK are meta-GGAs, and HSE06 is a screened hybrid. A shift is a core electron's binding energy, as XPS sees it, less its element's mean in the perfect cell. An initial-state shift has no hole, and is that of the depth of r²SCAN's 1s level, for the metals too. A shift with the hole comes from the cost in total energy of taking an electron from one atom's O 1s, In 3d, Ga 2p or Zn 2p shell and out of the cell, while the valence electrons relax, without spin, and the atoms and the other core electrons are held. That cost less the 1s level's depth is set against its mean over eight O, or two atoms of that metal, drawn at random from the perfect cell, and the difference is added to the initial-state shift. A defect's cell is aligned with the perfect one on the levels of the half of the atoms that lie furthest from the defect. The atoms described are any hydroxyl's O, the nearest metal to any H on metal and, where electrons are trapped, the nearby metal or pair of metals whose spheres gain most s electrons in r²SCAN. Beside an H, those must also match the metals that hold the electrons in our DFT code. If that leaves no O or no metal, the most changed one is added, which is that within 4 Å whose 1s level the defect moves most, up or down. In, Ga and Zn count as bonded to O within 2.65, 2.35 and 2.5 Å, and to H within 2.45, 2.2 and 2.25, and H to O within 1.3.", "film's_making": "The film is modelled by 8 cubic, periodic and stoichiometric cells of 180 atoms, with no surface and no hydrogen of their own. A learned potential cooled each from a melt, at 10 K/ps from 1,900 to 700 K, at no pressure. r²SCAN relaxed the cells to zero pressure, though a cube keeps a shear stress of about 1 GPa, and aged them: it put a vacancy (neutral, and +2) or a proton at each O, or a hydride beside each metal atom, relaxed, undid that and relaxed again, and kept any form that was over 0.04 eV lower with no O–O or metal–metal bond. A wider search can still find lower ones. A sputtered or ALD film isn't made so, and its structure may differ.", "known_errors": "An initial-state shift can have the wrong sign beside a defect: in our first 450 or so defects, r²SCAN's hole added 0.4 to 1.0 eV at a hydroxyl, and took 0.3 to 1.0 eV from a metal with trapped electrons, 0.2 ± 0.1 from a hydride's metal and 0.1 ± 0.2 from an O beside a vacancy. Beside a charged defect that was alone, with no free carriers, the shifts would be roughly 0.2 eV higher for each positive charge and lower for each negative one, which can be 100% of them, and that isn't added. The few drawn atoms leave the zero of the shifts with a hole unsure by about 0.04 eV, or 8% of a shift of 0.5 eV. In five defects' cells, a cutoff of 600 eV or four k-points moved r²SCAN's shifts by at most 0.01 eV, or 2% of their mean size. Between gases, such shifts were within about 5% of those of PySCF with all electrons, though each metal had only two or three gases. No larger cell was tried, and no second code has repeated a film.", "lab_check": "Against hydroxyls' measured O 1s shifts in eight crystalline hydroxides and oxyhydroxides, r²SCAN's were 14% (0.16 eV) off on average, mostly too small, which passes our bar of 25%. LAK's and HSE06's were 12% off. In amorphous InGaZnO₄, ZnGa₂O₄ and ZnAl₂O₄, seven separations of O 1s from a metal's line, less the same in that metal's own oxide, were 92% (0.23 eV) off in r²SCAN, which misses that bar, though the sources themselves scatter by 0.1 to 0.3 eV. The shifts of metal–metal bonds in GaSe and InSe had the right sign and were 33% too small, but are too few for a test. No shift at a vacancy or a hydride was checked.", "series": "XPS shifts: added H atoms in amorphous In–Ga oxide (In:Ga = 3:1)", "cell": {"name": "cell 7, site 156", "atoms_with_no_defect": "In54 Ga18 O108", "side_Å": 13.26, "film's_density_g/cm³": 6.51}, "charge": "−1", "hydrogen_is": "H on metal", "atoms_within_4_Å_of_the_defect_or_described_below,_by_their_numbers_in_this_cell,_xyz_in_Å": "H 180: 0.00 0.00 0.00; In 19: -0.20 1.64 -1.04; In 42: -1.33 -1.47 -0.62; In 3: 1.88 -0.88 0.14; O 164: -0.35 2.15 0.95; O 82: -1.01 0.02 -2.17; In 43: -0.65 0.48 2.30; O 85: 1.46 -0.03 1.95; O 109: 0.53 -2.37 -0.27; O 100: -1.62 -1.20 1.49; O 133: 2.25 0.55 -1.28; O 99: -3.29 -0.88 -0.97; O 167: -2.37 2.38 -1.40; O 177: 1.34 -1.15 -3.31; O 126: -0.09 2.38 -3.05; In 50: 1.05 3.50 1.61", "about_this_form": ["This form came from a search for H on metal, which usually isn't the lowest at this charge: in r²SCAN a hydroxyl beside a metal–metal bond is often lower."], "atoms": [{"line": "O 1s of atom 133", "is": "the most changed O within 4 Å", "neighbours_(and_how_many_O_each_metal_has)": "In at 2.05 Å (4 O), In at 2.12 Å (6 O), In at 2.15 Å (6 O)", "from_the_defect_Å": 2.65, "in_the_perfect_film": "In at 2.05 Å (4 O), In at 2.14 Å (6 O), In at 2.22 Å (6 O), In at 2.51 Å (6 O)", "moved_from_there_Å": 0.1, "initial-state_shift_in_r²SCAN_eV": 0.04, "of_which_the_change_from_the_perfect_film_eV": -0.32, "shift_with_the_hole_eV": {"r²SCAN": -0.13, "LAK": -0.13, "HSE06": -0.14}}, {"line": "In 3d of atom 19", "is": "the nearest metal to an H on metal", "neighbours": "O at 2.06, 2.13, 2.14 and 2.32 Å; H at 1.95 Å; nearest metal In at 3.33 Å", "from_the_defect_Å": 1.95, "in_the_perfect_film": "O at 2.03, 2.10, 2.13, 2.40, 2.45 and 2.51 Å; nearest metal In at 3.29 Å", "moved_from_there_Å": 0.32, "initial-state_shift_in_r²SCAN_eV": 0.4, "of_which_the_change_from_the_perfect_film_eV": 0.0, "shift_with_the_hole_eV": {"r²SCAN": 0.18, "LAK": 0.21, "HSE06": 0.18}}], "other_atoms_within_4_Å": {"columns": "the atom (and its neighbours), its distance from the defect in Å, its initial-state shift in r²SCAN, and the change in that from the perfect film, in eV", "rows": ["In 42 (5 O and 1 H, was 5 O) 2.07 -0.23 -0.03", "In 3 (4 O and 1 H, was 4 O) 2.08 0.03 -0.21", "O 164 (In3) 2.38 -0.21 -0.24", "O 82 (In4) 2.39 -0.56 -0.23", "In 43 (6 O and 1 H, was 6 O) 2.43 -0.11 -0.02", "O 85 (In2Ga) 2.44 -0.47 -0.16", "O 109 (In2Ga) 2.44 -0.11 -0.30", "O 100 (In2Ga) 2.51 -0.35 -0.22", "O 99 (In3) 3.54 -0.51 -0.14", "O 167 (In3Ga) 3.64 0.14 0.09", "O 177 (In2Ga) 3.75 -0.26 -0.10", "O 126 (In4) 3.87 0.34 -0.02", "In 50 (5 O) 3.99 -0.39 -0.13"]}, "initial-state_shifts_in_r²SCAN_of_the_cell's_108_O": {"mean_change_from_the_perfect_film_of_the_10_within_4_Å_eV": -0.16, "greatest_eV": {"here": 0.88, "at_the_same_sites_in_the_perfect_film": 0.94}, "number_over_+0.8_eV": {"here": 2, "at_the_same_sites_in_the_perfect_film": 2}}, "rough_addition_to_the_shifts_beside_the_defect_if_it_were_alone,_with_no_background_or_free_carriers,_as_a_point_charge_in_the_film's_calculated_static_permittivity_eV": -0.17, "mean_seconds_for_one_hole_on_16_vCPUs,_with_the_last_two_starting_from_r²SCAN's_orbitals": {"the start in PBEsol": 234, "r²SCAN": 392, "LAK": 628, "HSE06": 2317}, "run_times": ["r²SCAN ground state, with core levels and field gradients, in VASP, 2 runs (180 to 181 atoms): 589 to 654 s each on 16 vCPUs (Intel Xeon).", "single points with a core hole in r²SCAN, then LAK, then HSE06, in VASP, 2 runs (181 atoms): 3,294 to 3,852 s each on 16 vCPUs (AMD EPYC, Intel Xeon).", "LAK ground state, with core levels and field gradients, in VASP (181 atoms): 655 s on 16 vCPUs (Intel Xeon).", "HSE06 ground state, with core levels and field gradients, in VASP (181 atoms): 2,942 s on 16 vCPUs (AMD EPYC)."]}